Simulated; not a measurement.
{"formula": "Sr2TaN3", "space_group": "Cmcm", "property": "relaxed structure and formation energy", "method": {"name": "r²SCAN", "program": "dft", "known_error": "On compounds other than oxides and halides in our tests, it missed measured formation enthalpies by 0.06 eV per atom and volumes by 1.6% on average. Its competing phases and elements may have used any of our builds. Put on one zero, their energies agreed within 0.13 meV per atom in nine of ten, but about one magnetic run in fifty ended in another state."}, "notes": ["A learned potential took the relaxation's first steps, and DFT finished it. No distortion of lower symmetry was looked for, except any that an order of spins or orbitals brings, so the crystal may be unstable against one.", "The values with spin–orbit coupling rest on a further run, with no atom moved. All the others leave it out.", "The hull is built from a list of measured and predicted phases of these elements, in the same method. Most of those were relaxed by a learned potential and then loosely by DFT, which in a few left the potential's cell as it was.", "In our tests the cohesive energies of 22 transition metals missed by 0.4 eV per atom on average, and a compound carries its elements' errors in proportion.", "A label such as N1 counts that element's sites, in the structure's order.", "The formation energy is relative to fcc Sr (ferromagnetic in r²SCAN, unlike the real metal; the moments lower that metal by about 8 meV per Sr atom), bcc Ta and N₂ molecules.", "The gap in r²SCAN is typically 20 to 30% too narrow, by our tests."], "structure": {"cell": {"a": 9.955, "b": 6.784, "c": 5.739}, "sites": [["Sr", "8g", 0.1672, 0.1549, 0.25], ["Ta", "4c", 0, 0.5923, 0.25], ["N", "4c", 0, 0.8689, 0.25], ["N", "8e", 0.3605, 0, 0]], "relaxed_in": "r²SCAN", "before_relaxation": {"source": "a calculated one from the Alexandria database", "space_group": "Cmcm", "cell": {"a": 10.034, "b": 6.815, "c": 5.78}, "sites": [["Sr", "8g", 0.1676, 0.1547, 0.25], ["Ta", "4c", 0, 0.5923, 0.25], ["N", "4c", 0, 0.8702, 0.25], ["N", "8e", 0.3603, 0, 0]]}}, "values": {"formation_energy_eV_per_atom": -1.306, "energy_above_hull_meV_per_atom": 50, "cohesive_energy_eV_per_atom": 5.63, "band_gap_eV": 1.22, "gap_is_direct": true, "least_direct_gap_eV": 1.22, "density_g_per_cm3": 6.82, "volume_Å3_per_atom": 16.15, "magnetic_order": "none", "formation_energy_with_spin_orbit_eV_per_atom": -1.305, "band_gap_with_spin_orbit_eV": 1.23, "least_direct_gap_with_spin_orbit_eV": 1.23, "dimensions_of_bonding": 3, "is_polar": false, "nearest_neighbours_Å": {"Ta–N": 1.88, "Sr–N": 2.56}, "neighbours": {"Sr": "7 N (5 at 2.56 to 2.76 and 2 at 3.32 Å) and 1 Sr at 3.33 Å [1 more N at 3.62 Å]", "Ta": "5 N (1 at 1.88 and 4 at 2.09 Å) and 2 Ta at 3.13 Å [TaN₅ square pyramid]", "N1": "1 Ta at 1.88 Å and 6 Sr (2 at 2.56 and 4 at 3.32 Å)", "N2": "2 Ta at 2.09 Å (97° apart) and 4 Sr (2 at 2.62 and 2 at 2.76 Å)"}, "shortest_distances_of_other_pairs_Å": {"Sr–Ta": 3.34}, "lowest_mixture_of_other_formulas": [{"formula": "Sr5TaN5", "space_group": "Pbcm", "share_of_atoms": 0.611, "formation_energy_eV_per_atom": -1.134, "structure_is_by_analogy": true}, {"formula": "SrTa2N4", "space_group": "Cmcm", "share_of_atoms": 0.389, "formation_energy_eV_per_atom": -1.306, "structure_is_from": "Alexandria"}], "energy_above_that_mixture_meV_per_atom": -106}, "measured": ["Measured on Sr2TaN3 (C2/c): volume 17.68 Å³/atom (diffraction)."], "notes_on_the_results": {"notes": ["Through its 7 N, Sr shares faces with 3 Sr, edges with 6 Sr and 4 Ta, and corners with 6 Sr and 3 Ta. Through its 5 N, Ta shares edges with 8 Sr and 2 Ta, and corners with 6 Sr.", "The crystal lies 50 meV per atom above another structure of this formula, a measured one (COD 1531138) in space group C2/c. That structure has a formation energy of −1.357 eV per atom and 17.8 Å³ per atom, and is listed with 24 atoms in its primitive cell. On its own mesh of k-points, that structure's gap is 2.9 eV in r²SCAN.", "No moments survive from a start with parallel spins.", "The band gap is direct, at the zone-boundary point k = (1, 0, 0). Here k is in the reciprocal axes of the conventional cell."]}, "run_times": {"relaxation_and_ground_state": ["The learned potential PET-MAD, first guess at the structure, which DFT may not use (12 atoms): 11 s on 4 vCPUs (Intel Xeon).", "r²SCAN single point, 3 runs (12 atoms): from 9 s (36 k-points) to 20 s (192 k-points) on 4 vCPUs (Intel Xeon), summing to 46 s.", "r²SCAN relaxation (12 atoms, 48 k-points, 6 steps): 17 s on 4 vCPUs (Intel Xeon).", "r²SCAN single point with band energies, 2 runs (12 atoms, 48 k-points): 9 s (bands at 4 k-points) and 26 s (bands at 70 k-points) on 4 vCPUs (Intel Xeon).", "r²SCAN+SOC single point with band energies (12 atoms, 36 k-points, bands at 10 k-points): 5 s on 16 vCPUs (AMD EPYC).", "Together these used 8.6 vCPU-minutes."]}}